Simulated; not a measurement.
{"formula": "Mg4GaGe3", "space_group": "Pmm2", "property": "optical response and colour of a metal", "method": {"name": "r²SCAN", "program": "dft", "known_error": "In our tests on 21 metals, its reflectance near 633 nm missed the measured one by 4 percentage points in the median, but by 19 to 28 in copper, TiN and AuAl₂, and in an earlier test by 38 in VN."}, "notes": ["The spectrum is that of independent particles, without local fields or spin–orbit coupling. The free electrons' damping isn't calculated, but taken as 0.1 eV. The transitions between bands are smeared by 0.1 eV, and their lifetimes, which would smooth peaks and dips, are left out.", "A reflectance is a flat surface's at normal incidence, and the colour is that of its mirror reflection in daylight. They and ε are means over polarisations. The film is free-standing and has that mean ε, and the sunlight is AM1.5G. The sphere is far smaller than the wavelength, and a value for a range is a mean over photon energy.", "The lowest plasmon is taken as the first energy at which ε₁ rises through zero with an ε₂ under 2, or under 5 if that zero is sharp. The strongest peak of energy loss can lie far higher. Over 8 eV ε₁ often grazes zero, so the plasmon can be many eV wide, and another zero could have counted. Its energy hasn't been tested against measurement."], "structure": {"cell": {"a": 3.895, "b": 4.133, "c": 9.791}, "sites": [["Mg", "1a", 0, 0, 0], ["Mg", "1b", 0, 0.5, 0.5063], ["Mg", "1c", 0.5, 0, 0.2789], ["Mg", "1d", 0.5, 0.5, 0.7729], ["Ga", "1a", 0, 0, 0.7229], ["Ge", "1b", 0, 0.5, 0.2265], ["Ge", "1c", 0.5, 0, 0.5561], ["Ge", "1d", 0.5, 0.5, 0.0544]], "relaxed_in": "r²SCAN", "starting_structure": "a guess, made by putting other elements into a structure that a learned potential had relaxed, and scaling its cell"}, "values": {"unscreened_plasma_energy_of_free_electrons_eV": 4.52, "least_unscreened_plasma_energy_over_polarisations_eV": 3.98, "polarisation_of_plasmon_and_onset": "along b", "lowest_plasmon_eV": 14.48, "interband_onset_eV": null, "reflectance_percent": {"450 nm": 58, "550 nm": 48, "633 nm": 48, "650 nm": 47}, "permittivity_at_633_nm": {"ε1": 13, "ε2": 21}, "interband_ε2": {"0.5 eV": 43, "0.75 eV": 17, "1 eV": 12, "1.25 eV": 13, "1.5 eV": 13, "2 eV": 21, "3 eV": 37, "5 eV": 6.5}, "colour_CIELAB": {"L*": 75, "a*": 2, "b*": -8, "C*": 9}, "sunlight_absorbed_by_an_opaque_piece_percent": 46, "daylight_through_a_10_nm_film_percent": 20, "width_of_hyperbolic_range_eV": 0.0, "absorption_of_a_small_sphere_in_water_um2_per_um3": {"400 to 700 nm": 7.3, "700 to 1350 nm": 7.4}, "mean_interband_ε2_from_800_to_2500_nm": 17}, "ground_state": {"method": "r²SCAN", "program": "dft", "energy_above_hull_meV_per_atom": 122, "magnetic_order": "none"}, "notes_on_the_results": {"notes": ["The free electrons' plasma energy is 4.52 eV (4.1 along a, 5.3 along b and 4.0 along c). The plasmon is given for light polarised along b, where the crystal conducts best. That polarisation's ε₁ first rises through zero at 1.55 eV, but with an ε₂ of 5.8 that is too damped to count as a plasmon. The lowest zero that is sharp, or has little loss, is the plasmon at 14.48 eV.", "Up to 8 eV, the mean ε₂ of the transitions between bands has a local peak of 38 at 3.0 eV. For light polarised along b, the ε₂ of the transitions between bands is already over 1 at 0.3 eV, the lowest energy that is looked at, so no onset is given. A clear window, in which it stays under 1 just above the plasmon, is looked for only where the plasmon lies under 5 eV.", "At 633 nm, by axis, ε is 20 + 25i along a, 8.3 + 8.5i along b and 9.5 + 29i along c. Depending on the polarisation, it reflects 53% along a, 34% along b and 56% along c, a contrast of 22 points.", "Between 0.5 and 5 eV, a small sphere of it in water absorbs with its most prominent peak at 1.45 eV, where its cross-section for each volume is 12 μm² per μm³ and ε is −2.9 + 5.9i for the polarisation that absorbs most. By 5 eV that cross-section has risen further, to 57. The sphere's plasmon needs ε₁ near −3.5 and a small ε₂.", "From 0.83 eV to 1.55 eV, ε₁ is negative for one polarisation and positive for another, and that is the widest of several such stretches. But to count as hyperbolic it has to be larger in size than ε₂ in both, and no such range is 0.05 eV wide. Within that stretch it comes nearest at 1.37 eV, where ε is 15 + 17i along a, −5.5 + 6.3i along b and 9.4 + 16i along c."]}, "run_times": {"this_property": ["r²SCAN single point with independent-particle optics (8 atoms, 384 k-points, 192-point k-mesh for the optics, 96 bands, k·p interpolation between the k-points): 90 s on 4 vCPUs (AMD EPYC)."]}}